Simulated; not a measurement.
{"formula": "Na3Pu2SnS6", "space_group": "C2/m", "property": "band gap", "method": {"name": "HSE06, without phonons or spin–orbit coupling", "program": "dft"}, "notes": ["HSE06 exaggerates a metal's splitting of the spins, and can make a half-metal of one that really has no such gap, or no moments.", "The calculation keeps the crystal's symmetry, so it could miss a gap that needs orbitals or charges to order, or atoms to pair.", "The remaining notes are on the crystal's structure and ground state.", "A partly filled 5f shell has several states in r²SCAN, and a calculation can end in one that is up to 0.1 eV per atom above the lowest, with another gap and another ranking of the magnetic orders.", "r²SCAN puts the filled 5f levels of plutonium too high and the empty ones too low, which can close a gap, and then makes its magnetic order unreliable.", "r²SCAN can give a metal moments that are too large, or that the real one lacks, and can choose the wrong order."], "caution": "Some of these results are doubtful; see the notes after them.", "values": {"band_gap_eV": 0.0, "gap_of_one_spin_eV": 3.36}, "structure": {"cell": {"a": 7.127, "b": 12.17, "c": 6.946, "beta": 109.53}, "sites": [["Na", "2a", 0, 0, 0], ["Na", "4g", 0, 0.3386, 0], ["Pu", "4h", 0, 0.1669, 0.5], ["Sn", "2d", 0, 0.5, 0.5], ["S", "4i", 0.2329, 0, 0.7323], ["S", "8j", 0.2484, 0.1742, 0.271]], "relaxed_in": "r²SCAN", "starting_structure": "a calculated one from the Alexandria database"}, "ground_state": {"method": "r²SCAN", "program": "dft", "energy_above_hull_meV_per_atom": 21, "band_gap_eV": 0.0, "band_gap_with_spin_orbit_eV": 0.0, "magnetic_order": "ferromagnetic", "kind_of_order_is_decided_in_this_method": false}, "notes_on_the_results": {"notes": ["It is a half-metal in HSE06: the minority spin has a gap of 3.36 eV, with the Fermi level about 0.3 eV above the gap's lower edge.", "In r²SCAN it is a half-metal too.", "The remaining notes are on the crystal's structure and ground state.", "The ground state's moments on plutonium are the spins alone, without the orbital moments that spin–orbit coupling brings. The real moments on plutonium, and their order, may be quite different, or they may vanish.", "The magnetic order is undecided, since the lowest states are too close to rank with confidence."], "on_the_method": {"known_error": "In our tests HSE06 and r²SCAN disagreed on which magnets are half-metals, as on Co₂MnSi and Co₂FeSi, and we have no test of one spin's gap against measurement."}}, "run_times": {"this_property": ["HSE06 single point with band energies (12 atoms, 4×4×4 k-mesh, bands at 11 k-points, spin-polarised): 12 min on 16 vCPUs (Intel Xeon).", "HSE06 single point with band energies, 3 runs (12 atoms, 4×4×4 k-mesh, bands at 11 k-points, spin-polarised): 5.9 to 11 min each on 32 vCPUs (Intel Xeon), summing to 24 min.", "PBEsol+U single point, 3 runs (12 atoms, 12 k-points, spin-polarised): 14 to 27 s each on 4 vCPUs (Intel Xeon), summing to 57 s.", "PBEsol+U search for the lowest filling of the orbitals (12 atoms, 12 k-points, spin-polarised, light settings): 30 s on 4 vCPUs (Intel Xeon).", "Together these used 16 vCPU-hours."]}}